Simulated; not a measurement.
{"formula": "YPtP", "space_group": "P6_3/mmc", "property": "band gap", "method": {"name": "HSE06, without phonons or spin–orbit coupling, but for the values that name the coupling", "program": "dft", "known_error": "In our tests HSE06 closed several narrow gaps, of up to 0.3 eV, and an optical one of 0.75 eV. A zero can also be false where the real crystal has a lower symmetry."}, "structure": {"cell": {"a": 4.111, "c": 15.559}, "sites": [["Y", "2a", 0, 0, 0], ["Y", "2b", 0, 0, 0.25], ["Pt", "4f", "1/3", "2/3", 0.1294], ["P", "4f", "1/3", "2/3", 0.6208]], "relaxed_in": "r²SCAN", "starting_structure": "a calculated one from the Alexandria database"}, "values": {"band_gap_eV": 0.0, "band_gap_with_spin_orbit_eV": 0.0}, "ground_state": {"method": "r²SCAN", "program": "dft", "energy_above_hull_meV_per_atom": 0, "band_gap_eV": 0.0, "band_gap_with_spin_orbit_eV": 0.0, "magnetic_order": "none"}, "notes_on_the_results": {"notes": ["When HSE06 is made self-consistent with spin–orbit coupling, there is still no gap."]}, "run_times": {"this_property": ["HSE06 single point with band energies (12 atoms, 98 k-points, bands at 3 k-points): 31 s on 16 vCPUs (AMD EPYC).", "r²SCAN+SOC single point with band energies (12 atoms, 192 k-points, with a search for the band edges over many further k-points): 12 s on 16 vCPUs (AMD EPYC).", "HSE06+SOC single point with band energies (12 atoms, 98 k-points, bands at 2 k-points): 2.9 min on 32 vCPUs (AMD EPYC).", "Together these used 1.7 vCPU-hours."]}}